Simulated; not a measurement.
{"formula": "C4H8Cl3MoO2", "space_group": "P-1", "property": "band gap", "method": {"name": "HSE06, without phonons or spin–orbit coupling", "program": "dft", "known_error": "In our one test on a magnet of a 4d or 5d metal HSE06's gap was about 2 eV wider than the measured one, and in 44 magnetic insulators of 3d metals it missed by 0.7 eV on average."}, "notes": ["Whether the gap is direct is judged in the zone of the magnetic cell, which is twice as large as the crystal's primitive cell and folds its bands.", "Excitations within a partly filled d shell can absorb light far below this gap.", "An atomic sphere holds only a third to three quarters of a 4d or 5d ion's spin.", "The remaining notes are on the crystal's structure and ground state.", "r²SCAN+rVV10 can choose the wrong magnetic order, or give one to a crystal that really has none."], "values": {"band_gap_eV": 2.87, "gap_type": "indirect, but nearly direct", "least_direct_gap_eV": 2.88, "sizes_of_the_largest_moments_within_atomic_spheres_μB": {"Mo": 0.38}}, "structure": {"cell": {"a": 6.801, "b": 7.782, "c": 8.532, "alpha": 69.64, "beta": 86.51, "gamma": 86.74}, "sites": [["Mo", "2i", 0.0452, 0.4181, 0.252], ["H", "2i", 0.0234, 0.2014, 0.7063], ["H", "2i", 0.1096, 0.1217, 0.9152], ["H", "2i", 0.3495, 0.1613, 0.5898], ["H", "2i", 0.3547, 0.9747, 0.7807], ["H", "2i", 0.3641, 0.7774, 0.2801], ["H", "2i", 0.4291, 0.4996, 0.6148], ["H", "2i", 0.4394, 0.4835, 0.828], ["H", "2i", 0.4897, 0.8425, 0.0808], ["C", "2i", 0.1478, 0.1943, 0.7834], ["C", "2i", 0.3398, 0.1234, 0.7259], ["C", "2i", 0.4023, 0.4126, 0.7447], ["C", "2i", 0.4926, 0.2213, 0.7847], ["O", "2i", 0.1684, 0.4718, 0.3894], ["O", "2i", 0.1879, 0.3847, 0.7679], ["Cl", "2i", 0.1664, 0.8003, 0.5801], ["Cl", "2i", 0.1761, 0.6379, 0.9959], ["Cl", "2i", 0.2595, 0.1951, 0.206]], "relaxed_in": "r²SCAN+rVV10", "starting_structure": "a measured one from the Crystallography Open Database"}, "ground_state": {"method": "r²SCAN+rVV10", "program": "dft", "energy_above_hull_meV_per_atom": 103, "band_gap_eV": 1.68, "magnetic_order": "antiferromagnetic"}, "run_times": {"this_property": ["HSE06 single point with band energies (72 atoms, 12 k-points, bands at 6 k-points, spin-polarised): 80 s on 32 vCPUs (AMD EPYC)."]}}